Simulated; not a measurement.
{"title": "F₂ breaking its F–F bond, on bare diamond(100), with symmetric dimers (2×1)", "sort": "an etchant's dissociation", "process": "chemical etching, by neutral molecules or atoms in a vacuum, with no ions, light or solvent", "equation": "the surface + F₂(g) → 2 F (each on 1 C)", "notation": "A star marks an atom that is bound to the rest of the solid, a dot a dangling bond, and (g) one molecule or atom in the gas.", "surface": "bare diamond(100), with symmetric dimers (2×1).", "molecules": ["F₂, fluorine"], "series": [{"series": "A molecule breaks one of its bonds on a bare surface (the surface: bare diamond(100), with symmetric dimers (2×1))", "what_changes": "the etchant", "here": "F₂"}, {"series": "A molecule breaks one of its bonds on a bare surface (the etchant: F₂)", "what_changes": "the surface and its site", "here": "bare diamond(100), with symmetric dimers (2×1)"}], "method": {"slab": "The slab was cut from the bulk crystal, with 8 atomic layers and a back of H-ended dimers. The lowest 3 layers and their H are held. For this record DFT relaxed all but the 64 held atoms of the slab's 144 (C₁₂₈H₁₆), in a periodic cell of 10.06 by 10.06 Å at 90° (1.01 nm²) that is 25 Å high. The cell's sides and the held atoms' places were set beforehand, with our DFT code, another plane-wave PAW code.", "dft": "Plane-wave PAW DFT in VASP 6.6.1, with a cutoff of 500 eV, a 2×2 mesh of k-points shifted from Γ by 0.5 and 0.5 of a step, Gaussian smearing of 0.01 eV and a dipole correction. Each gas is one molecule in a box, at the same cutoff. The PAW datasets are VASP's C_GW_new, F_GW_new and H_GW, whose projectors are applied in real space on slabs. Structures were converged on r²SCAN+rVV10's own forces, to 0.03 eV/Å unless a doubt says otherwise, by our optimiser, in which a learned potential only chooses the next point. Each energy is then a single point from a fresh start, with its total moment held at a whole number. Where a closed shell on a slab had orbitals that polarise easily, or a narrow gap, a start with opposed moments was tried too, and a triplet if that won, if the gap was narrow or, in r²SCAN+rVV10, if one atom had filled and empty levels close together. A molecule with a small gap was tried at other total moments. Other methods began from r²SCAN+rVV10's moments, and on a slab kept an open shell's total. The lowest state is given, and that search can miss a lower one. The values in HSE06-D3(BJ), rev-vdW-DF2 and RPBE are such single points on r²SCAN+rVV10's structures, and not those methods' own minima or saddles. RPBE has no dispersion term, so can put a state that dispersion binds, as it does a large adsorbed molecule, far too high. Short launches in RPBE start each run, seed its spins, and print the charges of r²SCAN+rVV10's orbitals, which they then hold still. Their energies and forces, of which VASP can warn, aren't used. HSE06's exact exchange is on VASP's coarser grid (PRECFOCK = Fast), which by an estimate puts about 1% of such cases off by 0.02 to 0.05 eV, or over 10% of a small value.", "search": "Paths were searched with the potential PET-MAD (PET-MAD-S 1.6, learned from r²SCAN without spin), with D3(BJ) added. From 5 choices of reacting atoms it relaxed 80 poses with the bonds half made, tried to climb from 9 of them to saddles, and drove the bonds from 10 other starts, and found 6 paths, repeats included. The choices were of these sorts: with only F drawn to C; with F drawn to C and F to C. One of the lowest paths was then tried in DFT. A lower path, or another reaction altogether, may exist. Any barrier between the gas and the path's start wasn't searched for in DFT. Beside those counts, a second search from 26 new starts, with another learned potential, offered DFT no further path. The lowest product was sought from poses of the whole gas, and then by 165 relaxations in another learned potential, with the fragments set down at random sites or as in like cases' products. DFT relaxed 2 of the forms that those searches gave. The times that are listed leave out those searches' runs on the potentials.", "zero_point_terms": "They are harmonic, from the vibrations of 6 atoms at and around the reacting bonds, with all the others held. DFT's are from central differences of 0.03 Å, which soften the turning of an X–H, so that a free H₂'s or HF's reads up to about 200i cm⁻¹. "}, "known_errors": ["This sort of step hasn't been checked against measurements. Where 17 saddles from the same search were set against experiments, mostly for small molecules on silicon and metals, r²SCAN+rVV10's energy from the gas was off by 0.38 eV on average (70% of their mean size), and too low in 16. These checks, and any counts of repeated searches, are from calculations in our DFT code, another code. The quickest 26 of 28 steps that were searched afresh in both codes had the same sort of outcome, though in one a search found only a part of the path. Their r²SCAN+rVV10 barriers and other energies differed by a mean 0.018 eV (under 2%), and by at most 0.05 eV but for two reaction energies (0.13 and 0.28 eV), whose searches probably found different products. The other 2 weren't compared.", "In a random 44 steps with a whole barrier, a harder search from another seed moved that by a mean 0.04 eV (3%), and lowered no highest saddle by over 0.05 eV, but in two it found only a barrier 0.3 or 0.5 eV (5 or 48%) higher. Of eight with a partial or stray path, it lowered one by 1.05 eV (75% of those barriers' mean). Of 11 with no barrier, it gave a saddle in one. ", "Energies are electronic ones, extrapolated to no smearing, with no zero-point, thermal or entropy terms and no spin–orbit coupling. They hold for this slab and coverage, and the slab's size wasn't varied for this case."], "doubts": ["Some of these results are doubtful; see the notes after them."], "reacting_bonds": {"mechanism_searched": "One F–F bond parts. The halves were drawn towards open atoms of the surface, but are free to end anywhere, or to part further.", "site_and_mechanism": "with only F drawn to C", "bonds_to_break": ["F145–F146"], "pairs_that_the_search_drew_together": ["C113–F145"]}, "outcome": "No barrier was found along this path. DFT followed it downhill to the reacted state. It starts 0.19 eV below the reactants apart, with the gas's nearest atom 3.0 Å from one of the surface's. The lowest product found is another form of 2 F (each on 1 C).", "values": [{"quantity": "barrier from the path's start to its end", "definition": "No saddle was found, in r²SCAN+rVV10. The other methods didn't test that.", "eV": {"r²SCAN+rVV10": 0.0}}, {"quantity": "reaction energy", "definition": "The energy of the path's end less that of the reactants apart. It's negative where the step releases energy. The product is the minimum in which this path ends, and may not be the lowest.", "eV": {"r²SCAN+rVV10": -7.46, "HSE06-D3(BJ)": -7.39, "rev-vdW-DF2": -6.66, "RPBE": -6.24}, "agreement": "The slab's 3 methods with dispersion agree on the sign, and span 0.80 eV, or 11% of r²SCAN+rVV10's value. RPBE, without dispersion, has the same sign as r²SCAN+rVV10.", "zero_point_term_to_add_eV": {"r²SCAN+rVV10": 0.11}}, {"quantity": "reaction energy to the lowest product found", "definition": "The energy of the same bond's splitting, to the lowest product of a separate search over sites and conformers, which a learned potential proposed and DFT relaxed. No path to that product was calculated. This case's series take this value. In it F145 is bonded to C113; F146 is bonded to C116.", "eV": {"r²SCAN+rVV10": -7.98, "HSE06-D3(BJ)": -8.0, "rev-vdW-DF2": -7.56, "RPBE": -6.99}, "agreement": "The slab's 3 methods with dispersion agree on the sign, and span 0.44 eV, or 6% of r²SCAN+rVV10's value. RPBE, without dispersion, has the same sign as r²SCAN+rVV10."}], "notes": ["In rev-vdW-DF2 the atoms' moments differ much from r²SCAN+rVV10's in the surface before the step and the path's end.", "In RPBE the atoms' moments differ much from r²SCAN+rVV10's in the surface before the step and the path's end."], "states": {"about": "All of these are r²SCAN+rVV10's, unless a key names another method. An atom's number is its place in the cell, and a bonded neighbour is any atom within about 1.3 times the sum of the covalent radii, which at a saddle can be a mere contact. Energies count from the surface before the step, with any arriving gas far away. An atom's moment is that within its Voronoi cell. A slab's gap and edges are those of the whole thin slab at its k-points, surface states and underside included, so they aren't the material's own. Those points omit Γ, so they can overstate even the slab's gap, and serve only to compare states. Where a molecule has no bound empty level, its LUMO is a state of its box. The dipole is the whole cell's, and is positive where its positive end is on top. Bader's charges are from VASP's smooth valence density, in basins that critic2 found, and in tests lay up to 0.23 e from those of our DFT code (about 6% of Si's, and 10% of H's). ", "in_order": [{"state": "the surface before the step", "is": "a minimum", "bonded_neighbours_Å": {"C113": "C116 1.39, C102 1.51, C98 1.51"}, "bader_charges_e": {"C113": -0.01}, "moments_muB": {"cell": 0.0, "C128": -0.36, "C125": 0.36, "C122": 0.35, "C127": -0.35}, "gap_eV": {"r²SCAN+rVV10": 1.83, "HSE06-D3(BJ)": 2.64}, "band_edges_from_the_vacuum_eV": {"r²SCAN+rVV10": {"highest_filled": -5.95, "lowest_empty": -4.12}, "HSE06-D3(BJ)": {"highest_filled": -6.36, "lowest_empty": -3.73}}, "dipole_e_Å": -1.47}, {"state": "the arriving gas", "is": "a molecule of F₂", "lengths_Å": {"F145–F146": 1.4}, "bonded_neighbours_Å": {"F145": "F146 1.40", "F146": "F145 1.40"}, "bader_charges_e": {"F145": 0.0, "F146": 0.0}, "homo_lumo_gap_eV": {"r²SCAN+rVV10": 4.66, "HSE06-D3(BJ)": 7.13}}, {"state": "the path's start", "is": "no minimum, but the point from which DFT's free relaxation began, as the potential's search placed it", "energy_eV": -0.19, "lengths_Å": {"F145–F146": 1.45, "C113–F145": 2.97}}, {"state": "the path's end", "is": "a minimum", "energy_eV": -7.46, "lengths_Å": {"F145–F146": 3.45, "C113–F145": 1.37}, "bonded_neighbours_Å": {"C113": "F145 1.37, C102 1.53, C98 1.53, C116 1.58", "F145": "C113 1.37", "F146": "C126 1.37"}, "bader_charges_e": {"C113": 0.63, "F145": -0.67, "F146": -0.67, "sum over the atoms from the gas": -1.33}, "moments_muB": {"cell": 0.0, "C127": 0.79, "C116": -0.76, "C119": 0.38, "C121": -0.38}, "gap_eV": {"r²SCAN+rVV10": 1.96, "HSE06-D3(BJ)": 2.73}, "dipole_e_Å": -1.65, "other_bonds_since_the_reactants": "C126–F146 formed"}]}, "structures": {"about": "Positions in Å of the reacting groups and the atoms that hold them, with the vacuum along +z. The minima and saddles are r²SCAN+rVV10's. The slab is periodic in its plane, so two bonded atoms may be printed a cell apart.", "the path's start": "C98 6.29 8.74 12.35; C102 8.80 8.74 12.35; C113 7.55 8.27 13.03; C116 7.55 6.88 13.01; C126 5.03 11.91 13.02; F145 7.21 8.37 15.98; F146 7.07 8.63 17.41", "the path's end": "C98 6.30 8.74 12.34; C102 8.79 8.74 12.34; C113 7.55 8.36 13.14; C116 7.55 6.78 13.05; C126 5.03 11.80 13.12; F145 7.55 8.88 14.40; F146 5.03 11.25 14.37"}, "notes_on_the_results": {"doubts": ["In r²SCAN+rVV10 this slab is slightly lower with weak magnetic moments, which may be an artefact of the functional.", "The single point of the lowest product has a force of 0.14 eV/Å, where the run that made its structure had 0.02."]}, "run_times": ["search for the step's paths with the learned potential PET-MAD and D3(BJ) (146 atoms): 3,840 s on 16 vCPUs (AMD EPYC).", "starts for a second search with the learned potential PET-MAD and D3(BJ) (146 atoms): 365 s on 8 vCPUs (AMD EPYC).", "searches for saddles and their ends with a learned potential, and not DFT (146 atoms): 100 s on one shared H100.", "r²SCAN+rVV10 relaxation in VASP, with the learned potential PET-MAD choosing the steps, 5 runs (144 to 146 atoms): 421 to 4,076 s each on 32 vCPUs (AMD EPYC, Intel Xeon).", "r²SCAN+rVV10 single point in VASP, after a rough start in RPBE, 7 runs (144 to 146 atoms): 1,417 to 7,217 s each on 32 vCPUs (AMD EPYC, Intel Xeon).", "r²SCAN+rVV10 relaxation of a molecule in VASP, with the learned potential PET-MAD choosing the steps (2 atoms): 123 s on 8 vCPUs (AMD EPYC).", "r²SCAN+rVV10 single point of a molecule in VASP, after a rough start in RPBE (2 atoms): 95 s on 8 vCPUs (AMD EPYC).", "r²SCAN+rVV10 search for saddles and their ends in VASP, with the learned potential PET-MAD choosing the steps (146 atoms): 13,864 s on 32 vCPUs (AMD EPYC).", "rev-vdW-DF2 single point in VASP, after a rough start in RPBE, 4 runs (144 to 146 atoms): 523 to 2,702 s each on 32 vCPUs (AMD EPYC).", "RPBE single point in VASP, after a rough start in RPBE, 4 runs (144 to 146 atoms): 672 to 3,004 s each on 32 vCPUs (AMD EPYC, Intel Xeon).", "HSE06-D3(BJ) single point in VASP, after a rough start in RPBE, 4 runs (144 to 146 atoms): 5,586 to 7,731 s each on 32 vCPUs (AMD EPYC).", "rev-vdW-DF2 single point of a molecule in VASP, after a rough start in RPBE (2 atoms): 82 s on 8 vCPUs (AMD EPYC).", "RPBE single point of a molecule in VASP, after a rough start in RPBE (2 atoms): 48 s on 8 vCPUs (AMD EPYC).", "HSE06-D3(BJ) single point of a molecule in VASP, after a rough start in RPBE (2 atoms): 30 s on 8 vCPUs (AMD EPYC).", "r²SCAN+rVV10 force constants by finite differences in VASP, 3 runs (144 to 146 atoms): 6,154 to 10,990 s each on 32 vCPUs (AMD EPYC).", "r²SCAN+rVV10 force constants by finite differences in VASP (2 atoms): 323 s on 8 vCPUs (AMD EPYC)."]}